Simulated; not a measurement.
{"formula": "NbPt5Cu", "space_group": "P4/mmm", "property": "plasma frequency and Fermi velocity", "method": {"name": "r²SCAN", "program": "The DFT code and BoltzTraP2 26.3.1", "known_error": "In our tests on 28 metals, its plasma frequencies missed the measured ones by 13% in the median and were mostly too high, most of all in the magnets Fe and FeSn, at 1.7 and 2.6 times the measured."}, "notes": ["BoltzTraP2 interpolated the bands from 1092 irreducible k-points. The sums over the Fermi surface are at 300 K, without spin–orbit coupling. The plasma frequency is Drude's, unscreened. All electrons are taken to have one mean free path λ, which isn't calculated. Correlations that make electrons heavier are left out."], "values": {"plasma_frequency_eV": 4.3, "rms_fermi_velocity_1e5_m_per_s": 3.49, "resistivity_times_mean_free_path_1e-16_ohm_m2": 11.0, "lowest_plasma_frequency_eV": 3.67, "highest_plasma_frequency_eV": 4.59, "resistivity_times_mean_free_path_along_best_axis_1e-16_ohm_m2": 9.82, "resistivity_times_mean_free_path_along_worst_axis_1e-16_ohm_m2": 14.3}, "structure": {"cell": {"a": 3.97, "c": 6.964}, "sites": [["Nb", "1a", 0, 0, 0], ["Pt", "1c", 0.5, 0.5, 0], ["Pt", "4i", 0, 0.5, 0.2746], ["Cu", "1d", 0.5, 0.5, 0.5]], "relaxed_in": "r²SCAN", "starting_structure": "a calculated one from the Alexandria database"}, "ground_state": {"method": "r²SCAN", "program": "dft", "energy_above_hull_meV_per_atom": 77, "magnetic_order": "none"}, "notes_on_the_results": {"notes": ["The plasma frequency is 4.59 eV in the ab plane and 3.67 along c, with a root mean square of 4.30. On their own k-mesh, these sums have 0.91 states per eV and atom at the Fermi level.", "The resistivity times λ is 9.82 × 10⁻¹⁶ Ω m² in the ab plane and 14.3 along c, with a harmonic mean of 11.0."]}, "run_times": {"this_property": ["r²SCAN single point with band energies, 2 runs (7 atoms, 384 k-points): 15 s (bands at 75 k-points) and 17 s (bands at 192 k-points) on 4 vCPUs (Intel Xeon).", "r²SCAN single point with band energies, 5 runs (7 atoms, 384 k-points): from 5 s (bands at 450 k-points) to 29 s (bands at 1,092 k-points) on 16 vCPUs, summing to 88 s.", "BoltzTraP2, band interpolation and Boltzmann transport, 4 runs (7 atoms, 7 bands): from 5 s (75 irreducible k-points) to 14 s (1,092 irreducible k-points) on 4 vCPUs (Intel Xeon), summing to 34 s.", "Together these used 28 vCPU-minutes."]}}